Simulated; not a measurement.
{"series": "A free film of ZrO2 with faces that come from the fluorite cube's {100}, 3 layers of cations thick, at its crystal's own lattice, bare", "what_changes": "the phase and its face", "about": "These values are gathered from the members' own records, and the series may have further members that aren't given here. A pair of members is compared in the methods that have both. The methods disagree on it if two put it in opposite orders, each by more than any stated margin, and it's otherwise too close to tell if one is within that margin. Signs are counted likewise. A percentage is null where the mean size is within the margin. Agreement between methods doesn't show that they're right.", "quantities": [{"quantity": "the mean surface energy of its two faces, in J/m²", "methods_and_checks": ["Single points, in VASP unless another code is named, on r²SCAN+rVV10 structures that the learned potential PET-MAD searched, at 0 K with static nuclei. One-shot HSE06 is HSE06's energy and levels on r²SCAN+rVV10's orbitals, without self-consistency. r²SCAN+rVV10's bare surface energies, as means over Wulff shapes, against 17 measured on oxides, nearly all by calorimetry on powders: 28% off on average (our mark is 25%), and 7 are too large in size; the changes between them are 79% off (mark 50%), and 37 of 49 go the right way. This missed our marks. The measurements disagree too: monoclinic ZrO2 has 3.45 J/m² by its heat of solution (Radha et al., 2009), and 1.93 by that of adsorbing water (Drazin and Castro, 2015). r²SCAN+rVV10's shifts of the outer atoms, against 18 from diffraction on TiO2, Al2O3, MgO and ZnO: 64% off on average (our mark is 40%), and 12 are too large in size; 16 of 18 have the right sign. This missed our marks. A search with twice the effort, from another seed, found a lower form, by over 0.02 J/m², in 0 of 40 bare films that keep their phase. The largest gain was 0.00 J/m², or 0% of their mean surface energy. The records give the forms so found, but a film with no such start may have missed as much."], "members": [{"member": "antipolar orthorhombic (Pbca), (100)", "note": "A film that we count as having left this phase is 0.71 J/m² lower in r²SCAN+rVV10. Any faces with which it leaves its phase are passed over, so its faces needn't be those that it has at other thicknesses. It may be partway to the polar orthorhombic (Pca2₁) phase, whose crystal, turned and evenly strained, fits its middle better than its own does: the atoms are a root-mean-square 0.24 Å off, against 0.26. Its cut leaves two unlike faces.", "r²SCAN+rVV10": 2.406, "r²SCAN": 2.16, "PBEsol": 2.012, "LDA": 2.266, "one-shot HSE06": 2.029, "HSE06": 2.026}, {"member": "monoclinic (P2₁/c), (001)", "note": "A film that we count as having left this phase is 0.29 J/m² lower in r²SCAN+rVV10. Any faces with which it leaves its phase are passed over, so its faces needn't be those that it has at other thicknesses.", "r²SCAN+rVV10": 2.016, "r²SCAN": 1.787, "PBEsol": 1.712, "LDA": 1.983, "one-shot HSE06": 1.677, "HSE06": 1.677}, {"member": "monoclinic (P2₁/c), (010)", "note": "A film that we count as having left this phase is 0.42 J/m² lower in r²SCAN+rVV10. Any faces with which it leaves its phase are passed over, so its faces needn't be those that it has at other thicknesses.", "r²SCAN+rVV10": 2.279, "r²SCAN": 2.047, "PBEsol": 1.921, "LDA": 2.191, "one-shot HSE06": 1.927, "HSE06": 1.924}, {"member": "monoclinic (P2₁/c), (100)", "note": "A film that we count as having left this phase is 0.58 J/m² lower in r²SCAN+rVV10. Any faces with which it leaves its phase are passed over, so its faces needn't be those that it has at other thicknesses. Its cut leaves two unlike faces.", "r²SCAN+rVV10": 2.308, "r²SCAN": 2.093, "PBEsol": 1.984, "LDA": 2.219, "one-shot HSE06": 1.99, "HSE06": 1.99}, {"member": "polar orthorhombic (Pca2₁), (001)", "note": "A film that we count as having left this phase is 0.75 J/m² lower in r²SCAN+rVV10. Its faces have over 11 μC/cm² of uncancelled charge. Any faces with which it leaves its phase are passed over, so its faces needn't be those that it has at other thicknesses."}, {"member": "polar orthorhombic (Pca2₁), (010)", "note": "A film that we count as having left this phase is 0.71 J/m² lower in r²SCAN+rVV10. Any faces with which it leaves its phase are passed over, so its faces needn't be those that it has at other thicknesses. Its cut leaves two unlike faces.", "r²SCAN+rVV10": 2.376, "r²SCAN": 2.136, "PBEsol": 1.988, "LDA": 2.239, "one-shot HSE06": 2.01, "HSE06": 2.007}, {"member": "polar orthorhombic (Pca2₁), (100)", "note": "A film that we count as having left this phase is 0.50 J/m² lower in r²SCAN+rVV10. Any faces with which it leaves its phase are passed over, so its faces needn't be those that it has at other thicknesses.", "r²SCAN+rVV10": 2.153, "r²SCAN": 1.906, "PBEsol": 1.793, "LDA": 2.057, "one-shot HSE06": 1.77, "HSE06": 1.768}, {"member": "tetragonal (P4₂/nmc), (001)", "r²SCAN+rVV10": 1.599, "r²SCAN": 1.347, "PBEsol": 1.31, "LDA": 1.608, "one-shot HSE06": 1.225, "HSE06": 1.229}, {"member": "tetragonal (P4₂/nmc), (110)", "note": "It has left its phase, as it was cut."}], "agreement": {"margin": 0.02, "all methods": {"on_each_member's_sign": {"agree": 7, "disagree": 0}, "on_each_pair's_order": {"agree": 19, "disagree": 0, "too_close_to_tell": 2}}, "r²SCAN against r²SCAN+rVV10": {"on_each_member's_sign": {"agree": 7, "disagree": 0}, "on_each_pair's_order": {"agree": 21, "disagree": 0}, "mean_difference": -0.237, "mean_absolute_difference_as_percent_of_the_mean_size": 11.0, "mean_absolute_difference_in_changes_between_members_as_percent_of_their_mean_size": 4.9}, "PBEsol against r²SCAN+rVV10": {"on_each_member's_sign": {"agree": 7, "disagree": 0}, "on_each_pair's_order": {"agree": 20, "disagree": 0, "too_close_to_tell": 1}, "mean_difference": -0.345, "mean_absolute_difference_as_percent_of_the_mean_size": 16.0, "mean_absolute_difference_in_changes_between_members_as_percent_of_their_mean_size": 15.7}, "LDA against r²SCAN+rVV10": {"on_each_member's_sign": {"agree": 7, "disagree": 0}, "on_each_pair's_order": {"agree": 20, "disagree": 0, "too_close_to_tell": 1}, "mean_difference": -0.082, "mean_absolute_difference_as_percent_of_the_mean_size": 3.9, "mean_absolute_difference_in_changes_between_members_as_percent_of_their_mean_size": 20.1}, "one-shot HSE06 against r²SCAN+rVV10": {"on_each_member's_sign": {"agree": 7, "disagree": 0}, "on_each_pair's_order": {"agree": 19, "disagree": 0, "too_close_to_tell": 2}, "mean_difference": -0.358, "mean_absolute_difference_as_percent_of_the_mean_size": 16.6, "mean_absolute_difference_in_changes_between_members_as_percent_of_their_mean_size": 8.9}, "HSE06 against r²SCAN+rVV10": {"on_each_member's_sign": {"agree": 7, "disagree": 0}, "on_each_pair's_order": {"agree": 19, "disagree": 0, "too_close_to_tell": 2}, "mean_difference": -0.359, "mean_absolute_difference_as_percent_of_the_mean_size": 16.6, "mean_absolute_difference_in_changes_between_members_as_percent_of_their_mean_size": 9.0}}}, {"quantity": "the film's energy over the compound's usual crystal, in meV per cation", "methods_and_checks": ["Single points, in VASP unless another code is named, on r²SCAN+rVV10 structures that the learned potential PET-MAD searched, at 0 K with static nuclei. One-shot HSE06 is HSE06's energy and levels on r²SCAN+rVV10's orbitals, without self-consistency. r²SCAN+rVV10's bare surface energies, as means over Wulff shapes, against 17 measured on oxides, nearly all by calorimetry on powders: 28% off on average (our mark is 25%), and 7 are too large in size; the changes between them are 79% off (mark 50%), and 37 of 49 go the right way. This missed our marks. The measurements disagree too: monoclinic ZrO2 has 3.45 J/m² by its heat of solution (Radha et al., 2009), and 1.93 by that of adsorbing water (Drazin and Castro, 2015). r²SCAN+rVV10's shifts of the outer atoms, against 18 from diffraction on TiO2, Al2O3, MgO and ZnO: 64% off on average (our mark is 40%), and 12 are too large in size; 16 of 18 have the right sign. This missed our marks. A search with twice the effort, from another seed, found a lower form, by over 0.02 J/m², in 0 of 40 bare films that keep their phase. The largest gain was 0.00 J/m², or 0% of their mean surface energy. The records give the forms so found, but a film with no such start may have missed as much."], "members": [{"member": "antipolar orthorhombic (Pbca), (100)", "note": "A film that we count as having left this phase is 0.71 J/m² lower in r²SCAN+rVV10. Any faces with which it leaves its phase are passed over, so its faces needn't be those that it has at other thicknesses. It may be partway to the polar orthorhombic (Pca2₁) phase, whose crystal, turned and evenly strained, fits its middle better than its own does: the atoms are a root-mean-square 0.24 Å off, against 0.26. Its cut leaves two unlike faces.", "r²SCAN+rVV10": 1360.8, "r²SCAN": 1242.6, "PBEsol": 1161.2, "LDA": 1288.2, "one-shot HSE06": 1184.5, "HSE06": 1183.1}, {"member": "monoclinic (P2₁/c), (001)", "note": "A film that we count as having left this phase is 0.29 J/m² lower in r²SCAN+rVV10. Any faces with which it leaves its phase are passed over, so its faces needn't be those that it has at other thicknesses.", "r²SCAN+rVV10": 1126.3, "r²SCAN": 998.1, "PBEsol": 956.1, "LDA": 1107.8, "one-shot HSE06": 936.5, "HSE06": 936.5}, {"member": "monoclinic (P2₁/c), (010)", "note": "A film that we count as having left this phase is 0.42 J/m² lower in r²SCAN+rVV10. Any faces with which it leaves its phase are passed over, so its faces needn't be those that it has at other thicknesses.", "r²SCAN+rVV10": 1270.4, "r²SCAN": 1141.2, "PBEsol": 1071.0, "LDA": 1221.3, "one-shot HSE06": 1074.2, "HSE06": 1072.6}, {"member": "monoclinic (P2₁/c), (100)", "note": "A film that we count as having left this phase is 0.58 J/m² lower in r²SCAN+rVV10. Any faces with which it leaves its phase are passed over, so its faces needn't be those that it has at other thicknesses. Its cut leaves two unlike faces.", "r²SCAN+rVV10": 1329.9, "r²SCAN": 1205.7, "PBEsol": 1143.3, "LDA": 1278.3, "one-shot HSE06": 1146.3, "HSE06": 1146.3}, {"member": "polar orthorhombic (Pca2₁), (001)", "note": "A film that we count as having left this phase is 0.75 J/m² lower in r²SCAN+rVV10. Its faces have over 11 μC/cm² of uncancelled charge. Any faces with which it leaves its phase are passed over, so its faces needn't be those that it has at other thicknesses.", "r²SCAN+rVV10": 1381.4, "r²SCAN": 1266.2, "PBEsol": 1202.9, "LDA": 1326.6, "one-shot HSE06": 1209.6, "HSE06": 1209.7}, {"member": "polar orthorhombic (Pca2₁), (010)", "note": "A film that we count as having left this phase is 0.71 J/m² lower in r²SCAN+rVV10. Any faces with which it leaves its phase are passed over, so its faces needn't be those that it has at other thicknesses. Its cut leaves two unlike faces.", "r²SCAN+rVV10": 1360.3, "r²SCAN": 1241.7, "PBEsol": 1161.2, "LDA": 1289.2, "one-shot HSE06": 1183.8, "HSE06": 1182.5}, {"member": "polar orthorhombic (Pca2₁), (100)", "note": "A film that we count as having left this phase is 0.50 J/m² lower in r²SCAN+rVV10. Any faces with which it leaves its phase are passed over, so its faces needn't be those that it has at other thicknesses.", "r²SCAN+rVV10": 1187.7, "r²SCAN": 1070.5, "PBEsol": 1012.5, "LDA": 1141.6, "one-shot HSE06": 1010.0, "HSE06": 1009.4}, {"member": "tetragonal (P4₂/nmc), (001)", "r²SCAN+rVV10": 920.6, "r²SCAN": 803.9, "PBEsol": 783.0, "LDA": 919.5, "one-shot HSE06": 755.5, "HSE06": 756.3}, {"member": "tetragonal (P4₂/nmc), (110)", "note": "It has left its phase, as it was cut.", "r²SCAN+rVV10": 950.8, "r²SCAN": 821.9, "PBEsol": 800.2, "LDA": 957.1, "one-shot HSE06": 754.5, "HSE06": 755.6}], "agreement": {"margin": 3.0, "all methods": {"on_each_member's_sign": {"agree": 9, "disagree": 0}, "on_each_pair's_order": {"agree": 34, "disagree": 0, "too_close_to_tell": 2}}, "r²SCAN against r²SCAN+rVV10": {"on_each_member's_sign": {"agree": 9, "disagree": 0}, "on_each_pair's_order": {"agree": 35, "disagree": 0, "too_close_to_tell": 1}, "mean_difference": -122.0, "mean_absolute_difference_as_percent_of_the_mean_size": 10.1, "mean_absolute_difference_in_changes_between_members_as_percent_of_their_mean_size": 3.3}, "PBEsol against r²SCAN+rVV10": {"on_each_member's_sign": {"agree": 9, "disagree": 0}, "on_each_pair's_order": {"agree": 35, "disagree": 0, "too_close_to_tell": 1}, "mean_difference": -177.0, "mean_absolute_difference_as_percent_of_the_mean_size": 14.7, "mean_absolute_difference_in_changes_between_members_as_percent_of_their_mean_size": 12.6}, "LDA against r²SCAN+rVV10": {"on_each_member's_sign": {"agree": 9, "disagree": 0}, "on_each_pair's_order": {"agree": 35, "disagree": 0, "too_close_to_tell": 1}, "mean_difference": -39.8, "mean_absolute_difference_as_percent_of_the_mean_size": 3.4, "mean_absolute_difference_in_changes_between_members_as_percent_of_their_mean_size": 16.4}, "one-shot HSE06 against r²SCAN+rVV10": {"on_each_member's_sign": {"agree": 9, "disagree": 0}, "on_each_pair's_order": {"agree": 34, "disagree": 0, "too_close_to_tell": 2}, "mean_difference": -181.0, "mean_absolute_difference_as_percent_of_the_mean_size": 15.0, "mean_absolute_difference_in_changes_between_members_as_percent_of_their_mean_size": 6.3}, "HSE06 against r²SCAN+rVV10": {"on_each_member's_sign": {"agree": 9, "disagree": 0}, "on_each_pair's_order": {"agree": 34, "disagree": 0, "too_close_to_tell": 2}, "mean_difference": -182.0, "mean_absolute_difference_as_percent_of_the_mean_size": 15.0, "mean_absolute_difference_in_changes_between_members_as_percent_of_their_mean_size": 6.4}}}, {"quantity": "the film's gap, in eV", "methods_and_checks": ["Single points, in VASP unless another code is named, on r²SCAN+rVV10 structures that the learned potential PET-MAD searched, at 0 K with static nuclei. One-shot HSE06 is HSE06's energy and levels on r²SCAN+rVV10's orbitals, without self-consistency. The crystals' ionisation energies in HSE06, one-shot or self-consistent, against 9 from photoemission on oxides and GaN: 7% off on average (our mark is 10%), and 3 are too large in size; the changes between them are 71% off (mark 50%), and 24 of 27 go the right way. This missed our marks. A search with twice the effort, from another seed, found a lower form, by over 0.02 J/m², in 0 of 40 bare films that keep their phase. The largest gain was 0.00 J/m², or 0% of their mean surface energy. The records give the forms so found, but a film with no such start may have missed as much. One-shot gaps are wider than self-consistent ones by 10% in TiO2, 32% in CeO2, and within 5% of them in our other compounds that had both."], "members": [{"member": "antipolar orthorhombic (Pbca), (100)", "note": "A film that we count as having left this phase is 0.71 J/m² lower in r²SCAN+rVV10. Any faces with which it leaves its phase are passed over, so its faces needn't be those that it has at other thicknesses. It may be partway to the polar orthorhombic (Pca2₁) phase, whose crystal, turned and evenly strained, fits its middle better than its own does: the atoms are a root-mean-square 0.24 Å off, against 0.26. Its cut leaves two unlike faces.", "r²SCAN+rVV10": 3.74, "one-shot HSE06": 4.9, "HSE06": 4.78}, {"member": "monoclinic (P2₁/c), (001)", "note": "A film that we count as having left this phase is 0.29 J/m² lower in r²SCAN+rVV10. Any faces with which it leaves its phase are passed over, so its faces needn't be those that it has at other thicknesses.", "r²SCAN+rVV10": 3.93, "one-shot HSE06": 5.12, "HSE06": 5.0}, {"member": "monoclinic (P2₁/c), (010)", "note": "A film that we count as having left this phase is 0.42 J/m² lower in r²SCAN+rVV10. Any faces with which it leaves its phase are passed over, so its faces needn't be those that it has at other thicknesses.", "r²SCAN+rVV10": 4.13, "one-shot HSE06": 5.36, "HSE06": 5.25}, {"member": "monoclinic (P2₁/c), (100)", "note": "A film that we count as having left this phase is 0.58 J/m² lower in r²SCAN+rVV10. Any faces with which it leaves its phase are passed over, so its faces needn't be those that it has at other thicknesses. Its cut leaves two unlike faces.", "r²SCAN+rVV10": 3.32, "one-shot HSE06": 4.37, "HSE06": 4.27}, {"member": "polar orthorhombic (Pca2₁), (001)", "note": "A film that we count as having left this phase is 0.75 J/m² lower in r²SCAN+rVV10. Its faces have over 11 μC/cm² of uncancelled charge. Any faces with which it leaves its phase are passed over, so its faces needn't be those that it has at other thicknesses.", "r²SCAN+rVV10": 2.73, "one-shot HSE06": 3.77, "HSE06": 3.54}, {"member": "polar orthorhombic (Pca2₁), (010)", "note": "A film that we count as having left this phase is 0.71 J/m² lower in r²SCAN+rVV10. Any faces with which it leaves its phase are passed over, so its faces needn't be those that it has at other thicknesses. Its cut leaves two unlike faces.", "r²SCAN+rVV10": 3.76, "one-shot HSE06": 4.92, "HSE06": 4.8}, {"member": "polar orthorhombic (Pca2₁), (100)", "note": "A film that we count as having left this phase is 0.50 J/m² lower in r²SCAN+rVV10. Any faces with which it leaves its phase are passed over, so its faces needn't be those that it has at other thicknesses.", "r²SCAN+rVV10": 3.64, "one-shot HSE06": 4.83, "HSE06": 4.71}, {"member": "tetragonal (P4₂/nmc), (001)", "r²SCAN+rVV10": 3.99, "one-shot HSE06": 5.2, "HSE06": 5.08}, {"member": "tetragonal (P4₂/nmc), (110)", "note": "It has left its phase, as it was cut.", "r²SCAN+rVV10": 4.17, "one-shot HSE06": 5.38, "HSE06": 5.26}], "agreement": {"margin": 0.05, "all methods": {"on_each_member's_sign": {"agree": 9, "disagree": 0}, "on_each_pair's_order": {"agree": 34, "disagree": 0, "too_close_to_tell": 2}}, "one-shot HSE06 against r²SCAN+rVV10": {"on_each_member's_sign": {"agree": 9, "disagree": 0}, "on_each_pair's_order": {"agree": 34, "disagree": 0, "too_close_to_tell": 2}, "mean_difference": 1.16, "mean_absolute_difference_as_percent_of_the_mean_size": 31.2, "mean_absolute_difference_in_changes_between_members_as_percent_of_their_mean_size": 15.1}, "HSE06 against r²SCAN+rVV10": {"on_each_member's_sign": {"agree": 9, "disagree": 0}, "on_each_pair's_order": {"agree": 34, "disagree": 0, "too_close_to_tell": 2}, "mean_difference": 1.03, "mean_absolute_difference_as_percent_of_the_mean_size": 27.8, "mean_absolute_difference_in_changes_between_members_as_percent_of_their_mean_size": 19.7}}}, {"quantity": "the crystal's ionisation energy through the film's faces, as their mean, in eV", "methods_and_checks": ["Single points, in VASP unless another code is named, on r²SCAN+rVV10 structures that the learned potential PET-MAD searched, at 0 K with static nuclei. One-shot HSE06 is HSE06's energy and levels on r²SCAN+rVV10's orbitals, without self-consistency. The crystals' ionisation energies in HSE06, one-shot or self-consistent, against 9 from photoemission on oxides and GaN: 7% off on average (our mark is 10%), and 3 are too large in size; the changes between them are 71% off (mark 50%), and 24 of 27 go the right way. This missed our marks. A search with twice the effort, from another seed, found a lower form, by over 0.02 J/m², in 0 of 40 bare films that keep their phase. The largest gain was 0.00 J/m², or 0% of their mean surface energy. The records give the forms so found, but a film with no such start may have missed as much. One-shot gaps are wider than self-consistent ones by 10% in TiO2, 32% in CeO2, and within 5% of them in our other compounds that had both."], "members": [{"member": "antipolar orthorhombic (Pbca), (100)", "note": "A film that we count as having left this phase is 0.71 J/m² lower in r²SCAN+rVV10. Any faces with which it leaves its phase are passed over, so its faces needn't be those that it has at other thicknesses. It may be partway to the polar orthorhombic (Pca2₁) phase, whose crystal, turned and evenly strained, fits its middle better than its own does: the atoms are a root-mean-square 0.24 Å off, against 0.26. Its cut leaves two unlike faces.", "r²SCAN+rVV10": 7.75, "one-shot HSE06": 8.51, "HSE06": 8.52}, {"member": "monoclinic (P2₁/c), (001)", "note": "A film that we count as having left this phase is 0.29 J/m² lower in r²SCAN+rVV10. Any faces with which it leaves its phase are passed over, so its faces needn't be those that it has at other thicknesses.", "r²SCAN+rVV10": 7.56, "one-shot HSE06": 8.29, "HSE06": 8.28}, {"member": "monoclinic (P2₁/c), (010)", "note": "A film that we count as having left this phase is 0.42 J/m² lower in r²SCAN+rVV10. Any faces with which it leaves its phase are passed over, so its faces needn't be those that it has at other thicknesses.", "r²SCAN+rVV10": 8.16, "one-shot HSE06": 8.89, "HSE06": 8.92}, {"member": "monoclinic (P2₁/c), (100)", "note": "A film that we count as having left this phase is 0.58 J/m² lower in r²SCAN+rVV10. Any faces with which it leaves its phase are passed over, so its faces needn't be those that it has at other thicknesses. Its cut leaves two unlike faces.", "r²SCAN+rVV10": 7.34, "one-shot HSE06": 8.08, "HSE06": 8.07}, {"member": "polar orthorhombic (Pca2₁), (001)", "note": "A film that we count as having left this phase is 0.75 J/m² lower in r²SCAN+rVV10. Its faces have over 11 μC/cm² of uncancelled charge. Any faces with which it leaves its phase are passed over, so its faces needn't be those that it has at other thicknesses."}, {"member": "polar orthorhombic (Pca2₁), (010)", "note": "A film that we count as having left this phase is 0.71 J/m² lower in r²SCAN+rVV10. Any faces with which it leaves its phase are passed over, so its faces needn't be those that it has at other thicknesses. Its cut leaves two unlike faces.", "r²SCAN+rVV10": 7.63, "one-shot HSE06": 8.38, "HSE06": 8.4}, {"member": "polar orthorhombic (Pca2₁), (100)", "note": "A film that we count as having left this phase is 0.50 J/m² lower in r²SCAN+rVV10. Any faces with which it leaves its phase are passed over, so its faces needn't be those that it has at other thicknesses.", "r²SCAN+rVV10": 7.74, "one-shot HSE06": 8.49, "HSE06": 8.51}, {"member": "tetragonal (P4₂/nmc), (001)", "r²SCAN+rVV10": 7.89, "one-shot HSE06": 8.62, "HSE06": 8.64}, {"member": "tetragonal (P4₂/nmc), (110)", "note": "It has left its phase, as it was cut."}], "agreement": {"margin": 0.05, "all methods": {"on_each_member's_sign": {"agree": 7, "disagree": 0}, "on_each_pair's_order": {"agree": 20, "disagree": 0, "too_close_to_tell": 1}}, "one-shot HSE06 against r²SCAN+rVV10": {"on_each_member's_sign": {"agree": 7, "disagree": 0}, "on_each_pair's_order": {"agree": 20, "disagree": 0, "too_close_to_tell": 1}, "mean_difference": 0.741, "mean_absolute_difference_as_percent_of_the_mean_size": 9.6, "mean_absolute_difference_in_changes_between_members_as_percent_of_their_mean_size": 4.6}, "HSE06 against r²SCAN+rVV10": {"on_each_member's_sign": {"agree": 7, "disagree": 0}, "on_each_pair's_order": {"agree": 20, "disagree": 0, "too_close_to_tell": 1}, "mean_difference": 0.753, "mean_absolute_difference_as_percent_of_the_mean_size": 9.7, "mean_absolute_difference_in_changes_between_members_as_percent_of_their_mean_size": 7.7}}}, {"quantity": "the mean surface stress, in N/m", "methods_and_checks": ["Single points, in VASP unless another code is named, on r²SCAN+rVV10 structures that the learned potential PET-MAD searched, at 0 K with static nuclei. One-shot HSE06 is HSE06's energy and levels on r²SCAN+rVV10's orbitals, without self-consistency. It hasn't been checked against measurements. A search with twice the effort, from another seed, found a lower form, by over 0.02 J/m², in 0 of 40 bare films that keep their phase. The largest gain was 0.00 J/m², or 0% of their mean surface energy. The records give the forms so found, but a film with no such start may have missed as much."], "members": [{"member": "antipolar orthorhombic (Pbca), (100)", "note": "A film that we count as having left this phase is 0.71 J/m² lower in r²SCAN+rVV10. Any faces with which it leaves its phase are passed over, so its faces needn't be those that it has at other thicknesses. It may be partway to the polar orthorhombic (Pca2₁) phase, whose crystal, turned and evenly strained, fits its middle better than its own does: the atoms are a root-mean-square 0.24 Å off, against 0.26. Its cut leaves two unlike faces.", "r²SCAN+rVV10": -0.87}, {"member": "monoclinic (P2₁/c), (001)", "note": "A film that we count as having left this phase is 0.29 J/m² lower in r²SCAN+rVV10. Any faces with which it leaves its phase are passed over, so its faces needn't be those that it has at other thicknesses.", "r²SCAN+rVV10": 2.02}, {"member": "monoclinic (P2₁/c), (010)", "note": "A film that we count as having left this phase is 0.42 J/m² lower in r²SCAN+rVV10. Any faces with which it leaves its phase are passed over, so its faces needn't be those that it has at other thicknesses.", "r²SCAN+rVV10": 0.6}, {"member": "monoclinic (P2₁/c), (100)", "note": "A film that we count as having left this phase is 0.58 J/m² lower in r²SCAN+rVV10. Any faces with which it leaves its phase are passed over, so its faces needn't be those that it has at other thicknesses. Its cut leaves two unlike faces.", "r²SCAN+rVV10": 0.26}, {"member": "polar orthorhombic (Pca2₁), (001)", "note": "A film that we count as having left this phase is 0.75 J/m² lower in r²SCAN+rVV10. Its faces have over 11 μC/cm² of uncancelled charge. Any faces with which it leaves its phase are passed over, so its faces needn't be those that it has at other thicknesses."}, {"member": "polar orthorhombic (Pca2₁), (010)", "note": "A film that we count as having left this phase is 0.71 J/m² lower in r²SCAN+rVV10. Any faces with which it leaves its phase are passed over, so its faces needn't be those that it has at other thicknesses. Its cut leaves two unlike faces.", "r²SCAN+rVV10": -0.78}, {"member": "polar orthorhombic (Pca2₁), (100)", "note": "A film that we count as having left this phase is 0.50 J/m² lower in r²SCAN+rVV10. Any faces with which it leaves its phase are passed over, so its faces needn't be those that it has at other thicknesses.", "r²SCAN+rVV10": -0.34}, {"member": "tetragonal (P4₂/nmc), (001)", "r²SCAN+rVV10": 1.73}, {"member": "tetragonal (P4₂/nmc), (110)", "note": "It has left its phase, as it was cut."}]}, {"quantity": "the polar shift in the film's middle, as a percentage of the crystal's", "methods_and_checks": ["Single points, in VASP unless another code is named, on r²SCAN+rVV10 structures that the learned potential PET-MAD searched, at 0 K with static nuclei. One-shot HSE06 is HSE06's energy and levels on r²SCAN+rVV10's orbitals, without self-consistency. It hasn't been checked against measurements. A search with twice the effort, from another seed, found a lower form, by over 0.02 J/m², in 0 of 40 bare films that keep their phase. The largest gain was 0.00 J/m², or 0% of their mean surface energy. The records give the forms so found, but a film with no such start may have missed as much."], "members": [{"member": "polar orthorhombic (Pca2₁), (001)", "note": "A film that we count as having left this phase is 0.75 J/m² lower in r²SCAN+rVV10. Its faces have over 11 μC/cm² of uncancelled charge. Any faces with which it leaves its phase are passed over, so its faces needn't be those that it has at other thicknesses.", "r²SCAN+rVV10": 45.0}, {"member": "polar orthorhombic (Pca2₁), (010)", "note": "A film that we count as having left this phase is 0.71 J/m² lower in r²SCAN+rVV10. Any faces with which it leaves its phase are passed over, so its faces needn't be those that it has at other thicknesses. Its cut leaves two unlike faces.", "r²SCAN+rVV10": 99.0}, {"member": "polar orthorhombic (Pca2₁), (100)", "note": "A film that we count as having left this phase is 0.50 J/m² lower in r²SCAN+rVV10. Any faces with which it leaves its phase are passed over, so its faces needn't be those that it has at other thicknesses.", "r²SCAN+rVV10": 74.0}]}]}